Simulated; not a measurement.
{"formula": "Tl3NdEr2S6", "space_group": "C2/m", "property": "effective masses", "method": {"name": "r²SCAN+rVV10 without spin–orbit coupling or phonons, as the bare bands' conductivity masses, averaged over each edge's carriers at 300 K", "program": "Our DFT code and BoltzTraP2 26.3.1", "known_error": "We have no test with 4f electrons in the core, and in our tests against HSE06 with spin–orbit coupling, r²SCAN's mean masses were 8% off for the electrons of 12 semiconductors and 13% off for the holes of nine, which were mostly too light."}, "notes": ["A carrier's mass is the harmonic mean over directions.", "The distance to the next band is the least at one k-point, among the states within 0.1 eV of the edge.", "Spin–orbit coupling on its heavy atoms can change the masses markedly.", "Real 4f levels, which are left out, can lie within the gap, and then take the place of a band edge.", "Coordinates of k are in the reciprocal axes of the conventional cell.", "The remaining notes are on the crystal's structure and ground state.", "Nd and Er are calculated as trivalent, with their 4f electrons held in the core, so those moments and levels are left out. Their PAW files are pslibrary's, regenerated with an added f projector that was set by agreement with VASP.", "The gap in r²SCAN+rVV10 is typically 20 to 30% too narrow, by our tests.", "With spin–orbit coupling a gap in r²SCAN+rVV10 is usually too narrow, so it needn't be nearer the real one than the gap without.", "The ground state's values with spin–orbit coupling are our DFT code's without it, plus the changes that VASP finds in r²SCAN, since our DFT code can't add it with our PAW files that hold 4f electrons in the core."], "caution": "The crystal's structure or ground state is in some doubt; see the notes after the results.", "values": {"electron_mass_mₑ": 1.1, "electron_masses_by_direction_mₑ": {"at 3° from the normal to the ab plane": 0.93, "across that direction": 1.2}, "electron_density_of_states_mass_mₑ": 2.8, "effective_density_of_conduction_states_at_300_K_per_cm3": 1.2e+20, "conduction_bottom_at": "near k = (0.09, 1, −0.04)", "distance_to_the_next_conduction_band_eV": 0.01, "hole_mass_mₑ": 0.36, "hole_masses_by_direction_mₑ": {"normal to the ab plane": 0.2, "along a": 0.58, "along b": 0.58}, "hole_density_of_states_mass_mₑ": 0.4, "effective_density_of_valence_states_at_300_K_per_cm3": 6.3e+18, "valence_top_at": "zone-boundary point k = (0, 0, 0.5)", "distance_to_the_next_valence_band_eV": 1.04}, "structure": {"cell": {"a": 6.952, "b": 12.036, "c": 7.802, "beta": 107.26}, "sites": [["Tl", "2a", 0, 0, 0], ["Tl", "4g", 0, 0.3355, 0], ["Nd", "2d", 0, 0.5, 0.5], ["Er", "4h", 0, 0.1667, 0.5], ["S", "4i", 0.2211, 0, 0.6991], ["S", "8j", 0.24, 0.3272, 0.7019]], "relaxed_in": "r²SCAN+rVV10", "starting_structure": "a calculated one from the Alexandria database"}, "ground_state": {"method": "r²SCAN+rVV10", "program": "our DFT code", "energy_above_hull_meV_per_atom": 5, "magnetic_order_without_4f_moments": "none"}, "notes_on_the_results": {"notes": ["The remaining notes are on the crystal's structure and ground state.", "The ground state's band edges weren't searched for again with spin–orbit coupling, so its gap with that may be too wide."]}, "run_times": {"this_property": ["Our DFT code, r²SCAN+rVV10 single point with band energies, 6 runs (12 atoms, 30 k-points): from 10 s (bands at 55 k-points) to 51 s (bands at 261 k-points) on 16 vCPUs (Intel Xeon), summing to 2.5 min.", "BoltzTraP2, band interpolation and Boltzmann transport (12 atoms, 4 bands, 687 irreducible k-points): 50 s on 4 vCPUs (AMD EPYC).", "Together these used 44 vCPU-minutes."]}}